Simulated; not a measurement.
{"formula": "Bi2OS2", "space_group": "Cmc2_1", "property": "surface energy and band edges", "of": {"face": "(1 5 0)", "termination": "BiS, with Bi at 0.17 Å beneath it as cut"}, "method": {"name": "r²SCAN on a slab, with HSE06 for the band edges that are marked so", "program": "dft", "known_error": "In our tests on ten faces, ionisation energies were on average 0.4 eV off in HSE06 and 0.8 in r²SCAN, and up to 1.1 and 1.7 too low (MgO), and seven faces' affinities 0.3 and 0.4 eV off on average, and up to 0.9 and 1.2; the surface energy is untested."}, "notes": ["The cut breaks 8.5 Bi–S (2.71 to 2.98 Å) and 2.1 Bi–O (2.32 Å) bonds per nm², besides 2.1 Bi–O (2.95 Å) and 2.1 Bi–S (3.40 Å) contacts, for the two new faces together.", "The slab is bare and stoichiometric. A learned potential (PET-OMat) chose its cut and starting positions, from which r²SCAN relaxed it, with its middle held. A reconstruction may have been missed.", "The remaining notes are on the crystal's structure and ground state.", "Without spin–orbit coupling, the gap in r²SCAN of a compound of Pb, Bi or Po can be far wider than the real one, as it is in PbTe and Bi₂Te₃.", "With spin–orbit coupling a gap in r²SCAN is usually too narrow, so it needn't be nearer the real one than the gap without."], "caution": "The crystal's structure or ground state is in some doubt; see the notes after the results.", "structure": {"cell": {"a": 3.924, "b": 15.401, "c": 7.515}, "sites": [["Bi", "4a", 0, 0.0577, 0], ["Bi", "4a", 0, 0.3298, 0.1389], ["O", "4a", 0, 0.1005, 0.7203], ["S", "4a", 0, 0.2989, 0.5002], ["S", "4a", 0, 0.4545, 0.8685]], "relaxed_in": "r²SCAN", "starting_structure": "a calculated one from the Alexandria database", "slab": {"atoms": 80, "thickness_A": 19.4, "surface_cell": {"a": 7.52, "b": 12.47, "gamma": 90.0}}}, "values": {"surface_energy_J_per_m2": 0.35, "ionisation_energy_eV": 5.11, "electron_affinity_eV": 3.39, "ionisation_energy_hse06_eV": 5.34, "electron_affinity_hse06_eV": 3.29, "gap_at_face_eV": 1.72, "tensile_surface_stress_averaged_over_directions_N_per_m": -0.1, "outer_atoms_move_out_from_slab_middle_A": {"Bi": -0.35, "S": -0.05}}, "ground_state": {"method": "r²SCAN", "program": "dft", "energy_above_hull_meV_per_atom": 33, "magnetic_order": "none"}, "notes_on_the_results": {"notes": ["Relaxing forms new Bi–O bonds of 2.20 Å in place of severed ones.", "The values leave out spin–orbit coupling, which takes the crystal's gap from 1.72 to 1.00 eV, and can move both band edges.", "Another cut of this face gives 0.39 J/m².", "The remaining notes are on the crystal's structure and ground state.", "The crystal lies 33 meV per atom above another structure of this formula, one from the Materials Project in space group P4/nmm."]}, "run_times": {"this_property": ["The learned potential PET-OMat, first guess at the structure, which DFT may not use (10 atoms): 10 s on 4 vCPUs (AMD EPYC).", "The learned potential PET-OMat, screening and relaxations of candidate slabs, 3 runs (at most 128 atoms): from 40 s (1 face) to 5.0 min (14 faces) on 16 vCPUs (AMD EPYC), summing to 7.0 min.", "r²SCAN relaxation in a fixed cell, 8 runs (cell with vacuum): from 12 s (20 atoms, 15 k-points, 6 steps) to 1.8 min (90 atoms, 6 k-points, 10 steps) on 16 vCPUs (AMD EPYC), summing to 7.5 min.", "r²SCAN single point, 6 runs (6 k-points, cell with vacuum): from 17 s (50 atoms) to 39 s (90 atoms) on 16 vCPUs (AMD EPYC), summing to 3.0 min.", "r²SCAN single point, 9 runs: from 7 s (10 atoms, 60 k-points) to 41 s (50 atoms, 2 k-points, cell with vacuum) on 4 vCPUs (AMD EPYC), summing to 3.2 min.", "r²SCAN single point with band energies, 4 runs (cell with vacuum): from 22 s (30 atoms, 18 k-points, bands at 26 k-points) to 2.4 min (90 atoms, 6 k-points, bands at 14 k-points) on 16 vCPUs (AMD EPYC), summing to 6.9 min.", "r²SCAN single point with band energies (10 atoms, 48 k-points, bands at 1 k-point): 10 s on 4 vCPUs (AMD EPYC).", "HSE06 single point with band energies (10 atoms, 48 k-points, bands at 4 k-points): 27 s on 16 vCPUs (AMD EPYC).", "HSE06 single point, 4 runs (cell with vacuum): from 21 s (20 atoms, 8 k-points) to 83 s (50 atoms, 2 k-points) on 16 vCPUs (AMD EPYC), summing to 4.0 min.", "Together these used 7.9 vCPU-hours.", "These runs were for 4 cuts of its faces together."]}}